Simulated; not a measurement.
{"formula": "Ca2MgSn8", "space_group": "P4/mmm", "property": "plasma frequency and Fermi velocity", "method": {"name": "r²SCAN", "program": "The DFT code and BoltzTraP2 26.3.1", "known_error": "In our tests on 28 metals, its plasma frequencies missed the measured ones by 13% in the median and were mostly too high, most of all in the magnets Fe and FeSn, at 1.7 and 2.6 times the measured."}, "notes": ["BoltzTraP2 interpolated the bands from 3045 irreducible k-points. The sums over the Fermi surface are at 300 K, without spin–orbit coupling. The plasma frequency is Drude's, unscreened. All electrons are taken to have one mean free path λ, which isn't calculated. Correlations that make electrons heavier are left out.", "The remaining notes are on the crystal's structure and ground state.", "r²SCAN puts grey tin, the reference for Sn, about 0.1 eV per atom too far below white tin, the metal (against the real difference in Mehl et al., arXiv:2010.07168). So a metal's formation energy can be about 0.1 eV too high for each Sn atom, as our fit to measured intermetallics also finds, with a wide scatter. That changes its energy above the hull only where elemental Sn is a competing phase."], "values": {"plasma_frequency_eV": 5.84, "rms_fermi_velocity_1e5_m_per_s": 9.03, "resistivity_times_mean_free_path_1e-16_ohm_m2": 14.2, "lowest_plasma_frequency_eV": 5.37, "highest_plasma_frequency_eV": 6.06, "resistivity_times_mean_free_path_along_best_axis_1e-16_ohm_m2": 13.7, "resistivity_times_mean_free_path_along_worst_axis_1e-16_ohm_m2": 15.4}, "structure": {"cell": {"a": 4.62, "c": 13.925}, "sites": [["Ca", "2g", 0, 0, 0.3272], ["Mg", "1a", 0, 0, 0], ["Sn", "2e", 0, 0.5, 0.5], ["Sn", "2h", 0.5, 0.5, 0.3151], ["Sn", "4i", 0, 0.5, 0.1438]], "relaxed_in": "r²SCAN", "starting_structure": "a calculated one from the Alexandria database"}, "ground_state": {"method": "r²SCAN", "program": "dft", "energy_above_hull_meV_per_atom": 105, "magnetic_order": "none"}, "notes_on_the_results": {"notes": ["The plasma frequency is 6.06 eV in the ab plane and 5.37 along c, with a root mean square of 5.84. On their own k-mesh, these sums have 0.43 states per eV and atom at the Fermi level.", "The resistivity times λ is 13.7 × 10⁻¹⁶ Ω m² in the ab plane and 15.4 along c, with a harmonic mean of 14.2."]}, "run_times": {"this_property": ["r²SCAN single point with band energies (11 atoms, 144 k-points, bands at 40 k-points): 25 s on 4 vCPUs (AMD EPYC).", "r²SCAN single point with band energies, 11 runs (11 atoms, 144 k-points): from 12 s (bands at 84 k-points) to 69 s (bands at 1,523 k-points) on 16 vCPUs, summing to 6.7 min.", "BoltzTraP2, band interpolation and Boltzmann transport, 6 runs (11 atoms): from 6 s (7 bands, 40 irreducible k-points) to 98 s (8 bands, 3,045 irreducible k-points) on 4 vCPUs (AMD EPYC), summing to 2.5 min.", "Together these used 2.0 vCPU-hours."]}}